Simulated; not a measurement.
{"formula": "NiSnTeO6", "space_group": "P-31c", "property": "lattice thermal conductivity", "of": {"temperature_K": 300}, "method": {"name": "the phonons' Boltzmann equation with three-phonon, four-phonon and isotope scattering but none by spins, and wave-like tunnelling between branches, on forces from r²SCAN+U", "program": "The DFT code, phono3py 4.13 and FourPhonon 1.3, with our own scripts for the force constants", "known_error": "In our test of r²SCAN near 300 K on 44 crystals that are bonded in three dimensions, it lay typically 13% above single crystals' measured values and 50% above polycrystals', and one in ten was off by a factor of 2. None of those was a metal or a magnet, or held hydrogen."}, "notes": ["The conductivity is a mean over directions, for the perfect lattice as it is at 0 K, whether or not that survives to this temperature.", "The force constants were fitted to the forces in 78 randomly displaced supercells, with Born charges found by perturbation theory with PBEsol+U, on the crystal as relaxed in that, with a U of 6.2 eV on Ni.", "The forces are those of the antiferromagnetic state that was calculated, at 0 K. Heat that the spins carry is left out, and so is their scattering of phonons. That scattering would lower the lattice's part, above all where the spins are disordered. In our test at 300 K, MnF₂, MnO and MnTe, and NiO and Fe₂O₃ with a U, came out at 0.7 to 1.4 times their measured conductivities, but Cr₂O₃ at 3.4 times.", "The strongest bonds set the cubic forces' share, which says little of a loosely held atom.", "The carriers' medians are weighted by the heat that each mode carries, and that of the free path needn't be the product of the other two. These medians follow whichever modes still carry the heat, so more scattering can raise them.", "Branches are counted from the lowest at each wavevector.", "The phonons' mesh has 405 wavevectors, and a listed mode's share of the heat is that of all its equivalent wavevectors together. The modes nearest Γ also stand for the longer waves that the mesh misses, so their shares, and those of the lowest frequencies, depend on the mesh.", "Tunnelling between branches is in the conductivity, and is left out of the shares of the heat and of the medians.", "The crystal is taken as perfectly ordered, and any mixing of its elements on one kind of site, as in a solid solution, would usually lower the conductivity, and greatly if their masses differ widely.", "The heat capacity and the diffusivity too are the vibrations' alone.", "Wavevectors q are in the reciprocal axes of the conventional cell.", "The values leave out spin–orbit coupling.", "The remaining notes are on the crystal's structure and ground state.", "In our tests on oxides of divalent Mn or Ni, the gap in r²SCAN with a U was mostly too narrow, by up to 1.8 eV.", "r²SCAN+U can choose the wrong magnetic order, or give one to a crystal that really has none."], "values": {"conductivity_W_per_m_K": 25, "conductivity_by_axis_W_per_m_K": {"a": 24, "b": 24, "c": 25}, "isotopically_pure_conductivity_W_per_m_K": 25, "conductivity_in_100_nm_grains_W_per_m_K": 11, "conductivity_by_axis_within_one_100_nm_grain_W_per_m_K": {"a": 11, "b": 11, "c": 12}, "frequency_below_which_heat_is_carried_in_100_nm_grains_cm-1": {"50%": 111, "90%": 238}, "percent_of_heat_by_the_lowest_three_branches_in_100_nm_grains": 57, "lattice_thermal_diffusivity_mm2_per_s": 8.9, "isochoric_heat_capacity_MJ_per_m3_K": 2.75, "heat_carriers": {"median_free_path_nm": 130, "median_speed_km_per_s": 3.7, "median_lifetime_ps": 28, "percent_of_heat_capacity_that_carries_half_the_heat": 0.83}, "frequency_below_which_heat_is_carried_cm-1": {"50%": 80, "90%": 179}, "percent_of_heat_by_frequency_cm-1": {"0 to 50": 23, "50 to 75": 26, "75 to 100": 16, "100 to 125": 16, "125 to 150": 6, "150 to 175": 3, "175 to 200": 3, "200 to 225": 2, "225 to 250": 1, "over 250": 4}, "percent_of_heat_by_branch": {"1": 30, "2": 19, "3": 27, "4": 5, "5": 4, "6": 2, "7 to 54": 12}, "modes_that_carry_the_most_heat": [{"branch": 3, "at": "q = (1/9, 0, 0)", "equivalent_wavevectors": 6, "frequency_cm-1": 60, "speed_km_per_s": 6.9, "lifetime_ps": 71, "percent_of_heat": 7.9}, {"branch": 1, "at": "q = (1/9, 0, 1/5)", "equivalent_wavevectors": 12, "frequency_cm-1": 39, "speed_km_per_s": 3.4, "lifetime_ps": 140, "percent_of_heat": 6.6}, {"branch": 3, "at": "q = (1/9, 0, 1/5)", "equivalent_wavevectors": 12, "frequency_cm-1": 80, "speed_km_per_s": 6.8, "lifetime_ps": 28, "percent_of_heat": 5.0}, {"branch": 1, "at": "q = (1/9, 0, 0)", "equivalent_wavevectors": 6, "frequency_cm-1": 33, "speed_km_per_s": 3.8, "lifetime_ps": 130, "percent_of_heat": 4.5}, {"branch": 3, "at": "q = (0, 0, 1/5)", "equivalent_wavevectors": 2, "frequency_cm-1": 47, "speed_km_per_s": 6.2, "lifetime_ps": 160, "percent_of_heat": 4.5}, {"branch": 2, "at": "q = (1/9, 0, 1/5)", "equivalent_wavevectors": 12, "frequency_cm-1": 46, "speed_km_per_s": 4.0, "lifetime_ps": 53, "percent_of_heat": 3.4}, {"branch": 1, "at": "q = (1/9, 0, 2/5)", "equivalent_wavevectors": 12, "frequency_cm-1": 61, "speed_km_per_s": 3.7, "lifetime_ps": 62, "percent_of_heat": 2.6}, {"branch": 2, "at": "q = (1/9, 0, 0)", "equivalent_wavevectors": 6, "frequency_cm-1": 37, "speed_km_per_s": 4.3, "lifetime_ps": 56, "percent_of_heat": 2.5}], "heat_capacity_weighted_anharmonic_linewidth_percent_of_frequency": 0.78, "cubic_forces_at_classical_thermal_displacements_percent_of_harmonic": 13, "four_phonon_percent_of_heat_carrying_phonons_scattering": 2, "tunnelling_percent_of_conductivity": 2}, "structure": {"cell": {"a": 5.073, "c": 8.894}, "sites": [["Ni", "2c", "1/3", "2/3", 0.25], ["Sn", "2b", 0, 0, 0], ["Te", "2d", "2/3", "1/3", 0.25], ["O", "12i", 0.0173, 0.3512, 0.6296]], "relaxed_in": "r²SCAN+U (U = 2.4 eV on Ni)", "starting_structure": "a calculated one from the Alexandria database"}, "ground_state": {"method": "r²SCAN+U", "program": "dft", "energy_above_hull_meV_per_atom": 40, "magnetic_order": "antiferromagnetic"}, "notes_on_the_results": {"notes": ["The conductivity would be 2% higher without four-phonon scattering, and unchanged in the relaxation-time approximation.", "Our own correction for the longest sound waves, which phono3py's mesh samples poorly, gives 15% of the conductivity.", "The grains' walls are taken to scatter every phonon. The conductivity in grains includes 0.40 W/(m K) of tunnelling, which was calculated again with the walls' scattering added to the modes' widths. The values by axis within one grain include tunnelling.", "By the fitted force constants, the lowest optical mode at Γ is 141 cm⁻¹, moving the atoms mostly perpendicular to c, with 46% of its kinetic energy on Te, 29% on Ni and 25% on O; and the lowest mode of the waves that double the cell, at A, is 80 cm⁻¹, moving the atoms mostly perpendicular to c, with 32% of its kinetic energy on Te, 29% on Sn, 23% on O and 16% on Ni. A mode can be low because its atoms are heavy, so these shares needn't show which atom is held most loosely.", "A separate calculation of its harmonic spectrum, by frozen waves, found no imaginary mode at its own wavevectors.", "The remaining notes are on the crystal's structure and ground state.", "The crystal lies 40 meV per atom above another structure of this formula, one built by analogy with a form of NiPtTeO₆, in space group P4_2nm."]}, "run_times": {"this_property": ["Drawing of randomly displaced supercells: 2 s on 4 vCPUs (AMD EPYC).", "r²SCAN+U single point, 82 runs (spin-polarised): from 12 s (54 atoms, 2×2×2 k-mesh) to 1.7 min (90 atoms, 18 k-points) on 16 vCPUs (AMD EPYC), summing to 49 min.", "PBEsol+U single point, 2 runs (18 atoms, spin-polarised): 12 s (48 k-points) and 39 s (320 k-points) on 4 vCPUs (AMD EPYC).", "PBEsol+U single point (18 atoms, 384 k-points, spin-polarised): 15 s on 16 vCPUs (AMD EPYC).", "PBEsol+U relaxation (18 atoms, 48 k-points, spin-polarised, 5 steps): 21 s on 4 vCPUs (AMD EPYC).", "PBEsol+U relaxation (18 atoms, 144 k-points, spin-polarised, 2 steps): 13 s on 16 vCPUs (AMD EPYC).", "PBEsol+U single point with band energies, 2 runs (18 atoms, 320 k-points, spin-polarised): 13 s (bands at 15 k-points) and 24 s (bands at 72 k-points) on 16 vCPUs (AMD EPYC).", "PBEsol+U DFPT permittivity and Born charges with their ground state (18 atoms, 144 k-points, further k-points of its own for the field's response, spin-polarised): 1.7 min on 16 vCPUs (AMD EPYC).", "phono3py and FourPhonon, phonon Boltzmann transport with three-phonon scattering and randomly sampled four-phonon processes, after a fit of force constants to given forces (18 atoms, 405 three-phonon q-points): 3.6 min on 16 vCPUs (Intel Xeon).", "Together these used 15 vCPU-hours."]}}